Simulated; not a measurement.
{"formula": "AgFeSe2", "space_group": "I-42d", "property": "the band gap in the modified Becke–Johnson potential, a semilocal stand-in for a hybrid", "method": {"name": "the mBJ potential, starting from the crystal as relaxed in r²SCAN", "program": "VASP 6.6.1", "run_in": "mBJ", "in_general": "Tran and Blaha's potential (2009) is made for gaps. It is self-consistent on the ground state's structure and magnetic order, without spin–orbit coupling. In our tests against measured gaps, it erred by 0.2 eV without bias for 29 common s–p semiconductors, where r²SCAN was 0.55 too low. mBJ averaged 0.7 too low for wide-gap insulators, 0.4 for empty d shells and 1.3 for copper(I). Open d shells can be far off. VASP gives the potential and its levels, and our own scripts find the band edges.", "caveats": ["The authors of mBJ fitted its two parameters to the measured band gaps of 23 solids, and this crystal may have been among them."]}, "structure": {"cell": {"a": 5.924, "c": 10.952}, "sites": [["Ag", "4a", 0, 0, 0], ["Fe", "4b", 0, 0, 0.5], ["Se", "8d", 0.2891, 0.25, 0.125]], "relaxed_in": "r²SCAN", "starting_structure": "a calculated one from the Alexandria database"}, "values": {"band_gap_in_mBJ_in_eV": 1.01, "excess_of_the_least_direct_gap_over_the_band_gap_in_mBJ_in_eV": 0.07}, "notes_on_the_results": {"notes": ["Band gap in mBJ, by VASP, on the structure and in the magnetic order that r²SCAN gave: 1.01 eV, indirect, from the zone-boundary point k = (0.5, 0.5, 0) to the zone-boundary point k = (0.5, 0, 0.5). The least direct gap is 1.08 eV, at the zone-boundary point k = (0.5, 0.5, 0). Here k is in the reciprocal axes of the conventional cell.", "The potential's strength c, which follows from the cell's mean of |∇ρ|/ρ, is 1.27. Becke and Johnson's own potential has c = 1.", "Band gap in r²SCAN itself, by our DFT code in the ground state: 0.68 eV, indirect, from the zone-boundary point k = (0.5, 0.5, 0) to the zone-boundary point k = (0, 0, 1).", "Moments within atomic spheres in mBJ: Fe 3.49 μB (r²SCAN has 3.45)."]}, "run_times": {"this_calculation": ["VASP, mBJ ground state and band-edge search, including its r²SCAN start (8 atoms, 5×5×5 k-mesh, spin-polarised): 6.0 min on 16 vCPUs (Intel Xeon)."]}}